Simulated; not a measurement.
{"formula": "Cs2Cu2CdBr6", "space_group": "C2/m", "property": "refractive index and optical absorption", "method": {"name": "r²SCAN+rVV10 by independent particles, moved to HSE06's gap, without excitons, local fields, phonons or spin–orbit coupling", "program": "dft", "known_error": "In our tests on 54 crystals with direct gaps over 1.2 eV, it missed the refractive index measured below the gap by 3% on average, while Abbe numbers were about a quarter too high, and absorption near the edge was often only half the measured."}, "notes": ["The onsets share the error of HSE06's gap. In our tests on 80 compounds of Cu or Ag, HSE06 missed the measured gap by 0.35 eV on average, and was usually too narrow.", "The remaining notes are on the crystal's structure and ground state.", "r²SCAN binds monovalent Cu in halides too weakly against divalent Cu and the metal, by 0.3 to 0.5 eV for each Cu atom in our tests against measurement. So it makes the real CuCl, CuBr and CuI unstable, and halides with less Cu too stable.", "r²SCAN+rVV10 puts Cu's and Ag's filled d levels too high, so such a compound's gap is typically 1 to 2 eV too narrow, and can close."], "caution": "Some of these results are doubtful; see the notes after them.", "structure": {"cell": {"a": 13.542, "b": 7.736, "c": 7.78, "beta": 122.5}, "sites": [["Cs", "4i", 0.2425, 0, 0.7329], ["Cu", "4i", 0.4379, 0, 0.3012], ["Cd", "2a", 0, 0, 0], ["Br", "4i", 0.2446, 0, 0.2264], ["Br", "8j", 0.022, 0.2423, 0.2776]], "relaxed_in": "r²SCAN+rVV10", "starting_structure": "a calculated one from the Alexandria database"}, "values": {"refractive_index_at_long_wavelengths": 1.97, "electronic_permittivity": 3.89, "refractive_index_at_589_nm": 2.17, "refractive_index_at_589_nm_by_polarisation": {"nearly perpendicular to the ab plane": 2.05, "along b": 2.21, "at 5° from a": 2.25}, "birefringence_at_long_wavelengths": 0.085, "birefringence_at_589_nm": 0.206, "abbe_number": null, "onset_of_direct_absorption_at_1_per_μm_eV": 2.0, "onset_above_band_gap_eV": 0.18, "onset_of_direct_absorption_at_10_per_μm_eV": 3.7, "direct_absorption_at_589_nm_per_μm": 3.0, "efficiency_of_an_ideal_solar_cell_0.5_μm_thick_by_direct_absorption_percent": 20.2}, "ground_state": {"method": "r²SCAN+rVV10", "program": "dft", "energy_above_hull_meV_per_atom": 36, "magnetic_order": "none"}, "notes_on_the_results": {"notes": ["Every transition is moved up by 1.07 eV, which makes the least direct gap 1.81 eV, as in HSE06. That is also its band gap.", "The transition across r²SCAN+rVV10's least direct gap, at Γ, is forbidden or nearly so: its Kane energy 2|p|²/m is under 0.01 eV. The first transition at that point whose mean Kane energy is 1 eV or more lies 0.18 eV higher.", "Some polarisation reaches 1 per μm at 1.97 eV, and at 2.40 eV all of them do, a spread of 0.43 eV. The first polarisation lies along b and the last nearly perpendicular to the ab plane, 90° apart.", "Up to 9 eV, the mean ε₂, smoothed by 0.1 eV, has a peak of 1.8 at 5.0 eV.", "Light of 589 nm lies above the direct gap, so the index there is the real part of a complex one, which we haven't tested and which can change fast with the wavelength. The mean index doesn't rise from 656 nm to 486, where it is 2.12 and 2.10, so it has no Abbe number.", "Sunlight (AM1.5G) offers 19.3 mA/cm² above the band gap of 1.81 eV, of which a film 500 nm thick on a mirror, with no reflection at its front, absorbs 14.6. With only the radiative loss of a perfect absorber with that gap, a film's efficiency would be 20.2%. That is as uncertain as the absorption near the edge.", "The shift exceeds the gap that it corrects, so the strength of the absorption near the edge is uncertain."]}, "run_times": {"this_property": ["HSE06 single point with band energies (11 atoms, 48 k-points, bands at 4 k-points): 36 s on 16 vCPUs (Intel Xeon).", "r²SCAN+rVV10 single point with independent-particle optics (11 atoms, 120 k-points, 60-point k-mesh for the optics, 119 bands, k·p interpolation between the k-points): 29 s on 16 vCPUs (Intel Xeon).", "r²SCAN+rVV10 single point with independent-particle optics (11 atoms, 120 k-points, 1 k-point for the optics, 19 empty bands): 19 s on 16 vCPUs (Intel Xeon).", "Together these used 22 vCPU-minutes."]}}